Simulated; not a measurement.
{"formula": "Sr2SnO4", "space_group": "Pbam", "property": "elastic stiffness", "method": {"name": "r²SCAN, from the stresses under strains of about 1% with the atoms relaxed, at 0 K", "program": "dft", "known_error": "In our tests of r²SCAN on semiconductors and insulators without moments, the bulk modulus was typically 6% from the measured one (167 crystals), and the shear modulus 4%, mostly too high (57)."}, "notes": ["The constants are the independent ones, in Voigt's notation, with x along a and y in the plane of a and b.", "The first three moduli are a polycrystal's, as Hill's means of Reuss's and Voigt's bounds, and they give the sound speeds and the Debye temperature. The hydrostatic bulk modulus is a single crystal's, in the limit of zero pressure. The minimum conductivity is Cahill's estimate of what vibrations alone would carry in the same solid fully disordered, at high temperature, and isn't the crystal's.", "An elastically stable crystal can still have unstable vibrations.", "The values leave out spin–orbit coupling.", "The remaining notes are on the crystal's structure and ground state.", "The gap in r²SCAN is typically 20 to 30% too narrow, by our tests."], "structure": {"cell": {"a": 6.088, "b": 10.101, "c": 3.371}, "sites": [["Sr", "4g", 0.0705, 0.3199, 0], ["Sn", "2b", 0, 0, 0.5], ["O", "4g", 0.2133, 0.0499, 0], ["O", "4h", 0.1289, 0.8154, 0.5]], "relaxed_in": "r²SCAN", "starting_structure": "a calculated one from the Alexandria database"}, "values": {"bulk_modulus_GPa": 116, "shear_modulus_GPa": 57.4, "young_modulus_GPa": 148, "poisson_ratio": 0.29, "elastically_stable": true, "elastic_constants_GPa": {"C11": 213, "C12": 91.7, "C13": 54.6, "C22": 166, "C23": 80.1, "C33": 214, "C44": 66.8, "C55": 43.1, "C66": 63.6}, "density_g_per_cm3": 5.73, "hydrostatic_bulk_modulus_GPa": 116, "bulk_modulus_bounds_GPa": [116, 116], "shear_modulus_bounds_GPa": [55.6, 59.2], "universal_anisotropy_index": 0.33, "bulk_over_shear_modulus": 2.02, "young_moduli_along_x_y_z_GPa": [161, 111, 175], "linear_compressibilities_along_x_y_z_per_TPa": [2.59, 3.24, 2.79], "longitudinal_sound_speed_km_per_s": 5.8, "transverse_sound_speed_km_per_s": 3.16, "mean_sound_speed_km_per_s": 3.53, "debye_temperature_K": 428, "minimum_lattice_thermal_conductivity_W_per_m_K": 1.1}, "measured": ["Measured on Sr2SnO4 (I4/mmm): bulk modulus 122 GPa (powder, synchrotron XRD in a diamond anvil cell)."], "ground_state": {"method": "r²SCAN", "program": "dft", "energy_above_hull_meV_per_atom": 36, "magnetic_order": "none"}, "notes_on_the_results": {"notes": ["The remaining notes are on the crystal's structure and ground state.", "The crystal lies 36 meV per atom above another structure of this formula, one from the Materials Project in space group P4_2/ncm."]}, "run_times": {"this_property": ["r²SCAN relaxation in a fixed cell for the elastic constants, 7 runs (14 atoms, 135 k-points): from 7 s (1 step) to 15 s (4 steps) on 16 vCPUs (AMD EPYC), summing to 84 s."]}}